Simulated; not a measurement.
{"formula": "Fe3Ta2Se8", "space_group": "Pbam", "property": "electric field gradients and quadrupole couplings", "method": {"name": "r²SCAN", "program": "dft", "known_error": "In our tests on 74 crystals, none a known magnet or with a U, 83 quadrupole couplings lay typically 10% from the measured ones, but small ones can be far off, and in four salts with nearly degenerate d orbitals Fe's Mössbauer splittings were mostly 1.6 to 3 times too large."}, "notes": ["The gradients are for atoms at rest. Vzz is the tensor's principal value of largest size. A coupling is the size of eQVzz/h, for the isotope's tabulated quadrupole moment Q (Stone, IAEA, INDC(NDS)-0833, 2021). A site's number counts its element's sites in the structure's order.", "Spin–orbit coupling is left out, which can move the gradients at and beside Ta. In our tests it moved some heavy elements' by next to nothing, and Bi's in Bi₂Se₃ by over half.", "The gradients are those of the magnetic state, whose order, uneven filling of the orbitals or slight distortion can give a site a gradient or an asymmetry that the structure's symmetry forbids. Where it makes a site's atoms differ, the largest is given. An NQR line leaves out the hyperfine field of that order, which would split it.", "The remaining notes are on the crystal's structure and ground state.", "Without a U, r²SCAN can turn an insulating sulfide or selenide with moments into a metal, as r²SCAN did GaV₄S₈ in our tests, though most such metals had no gap in HSE06 either.", "r²SCAN can give a metal moments that are too large, or that the real one lacks, and can choose the wrong order."], "structure": {"cell": {"a": 10.949, "b": 15.223, "c": 3.44}, "sites": [["Fe", "2a", 0, 0, 0], ["Fe", "4g", 0.1448, 0.2766, 0], ["Ta", "4h", 0.1965, 0.8738, 0.5], ["Se", "4g", 0.0203, 0.8441, 0], ["Se", "4g", 0.217, 1.0013, 0], ["Se", "4h", 0.068, 0.3725, 0.5], ["Se", "4h", 0.2328, 0.7083, 0.5]], "relaxed_in": "r²SCAN", "starting_structure": "a guess, made by putting other elements into another crystal's structure, and relaxing or resizing it with learned potentials"}, "values": {"sites": {"Fe1": {"Vzz_1e21_V_per_m2": 9.99, "asymmetry": 0.69}, "Fe2": {"Vzz_1e21_V_per_m2": 4.86, "asymmetry": 0.53}, "Ta": {"Vzz_1e21_V_per_m2": -12.3, "asymmetry": 0.52, "Vzz_axis": "at 40° to its shortest bond (to Se)", "isotope": "181Ta", "quadrupole_coupling_size_MHz": 944, "highest_NQR_line_MHz": 196}, "Se1": {"Vzz_1e21_V_per_m2": -5.06, "asymmetry": 0.78}, "Se2": {"Vzz_1e21_V_per_m2": 7.66, "asymmetry": 0.65}, "Se3": {"Vzz_1e21_V_per_m2": 9.09, "asymmetry": 0.79}, "Se4": {"Vzz_1e21_V_per_m2": -10.6, "asymmetry": 0.77}}}, "ground_state": {"method": "r²SCAN", "program": "dft", "energy_above_hull_meV_per_atom": 57, "magnetic_order": "ferromagnetic"}, "notes_on_the_results": {"notes": ["By Löwdin's projections, Ta's d orbitals hold 3.91 electrons, and dxy + dx²−y² − (dxz + dyz)/2 − dz² is −0.05, with z along the axis of Vzz. These counts move charge from anions to cations, so they compare only between sites with like neighbours, and to about 0.03 electron. A positive imbalance makes Vzz more positive, but uneven p orbitals, which aren't counted, often outweigh it.", "At Fe1, Fe2, Se1, Se2, Se3 and Se4, a coarser mesh of k-points may change the gradient by up to a quarter, or by 0.04 × 10²¹ V/m² where it is small."]}, "run_times": {"this_property": ["r²SCAN single point with electric field gradients, 2 runs (26 atoms, spin-polarised): 2.6 min (96 k-points) and 4.3 min (192 k-points) on 16 vCPUs (Intel Xeon).", "r²SCAN single point (26 atoms, 192 k-points, spin-polarised): 6.1 min on 16 vCPUs (Intel Xeon).", "Together these used 3.5 vCPU-hours."]}}